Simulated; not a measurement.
{"material": "amorphous Al₀.₈Er₀.₂O₁.₅ on Si", "family": "amorphous insulators on silicon, germanium and other cubic channels", "design": {"channel": "Si", "host": "Al", "guest": "Er", "share": 0.2, "nitrogen": 0}, "what": "one cell of amorphous Al₀.₈Er₀.₂O₁.₅", "formula": "Al37Er9O69", "method": "Quenched from the melt with the learned potential PET-MAD, which also gave the vibrations, and relaxed with its cell in r²SCAN (our DFT code). The gap with vibrations is from one snapshot, so its difference from the gap at rest is noisy. A gap is at Γ. It passes over one filled level for every 20 anions, and up to as many empty ones that are spread over fewer than ten atoms. Our DFT code is version 0.2.0, and VASP is version 6.6.1, in our patched build r10. PET-MAD gives forces in two ways, as the gradient of its energy and by a quicker direct prediction, which needn't agree with it. This cell was quenched with the gradient, and the glasses in the method's own check against measurements with the direct forces. The optical permittivity is from r²SCAN in VASP.", "check_against_measurements": {"summary": "This method failed its check, against internal photoemission from one group on 12 channels and photoemission from seven groups on silicon. Between channels, a change in the insulator's conduction edge over the channel's valence edge was 0.68 eV off (root mean square), where 0.5 was allowed and predicting no change gives 0.70. A change of insulator was 0.69 eV off for electrons, against 0.64, and 0.87 for holes, against 0.92. Without silica, both were about twice as far off as predicting no change. Against internal photoemission, the conduction edges of insulators other than silica lay 0.5 eV too low on silicon, on average, and 0.5 eV too high on germanium. Barriers for holes were 0.7 eV too high on average, and Al₂O₃'s and HfO₂'s on silicon 0.9 to 2.3 eV too high. Nine of the alloy channels weren't compared, SiGe among them. The channel's gap, which the barrier for electrons subtracts, is unchecked, as are the density, the permittivity and the bonds.", "properties": {}}, "known_limit": "Where our DFT code holds a lanthanide's 4f shell in the core, it uses pslibrary's PAW files with an added f projector. That projector was set by agreement with VASP, so a repeat in VASP isn't wholly independent.", "caveats": ["The learned potential treated Er as Y. DFT has Er with its 4f shell in the core, so the edges leave out any 4f levels.", "By our own rule, a cell is partly crystallised if its cations' strongest Bragg peak is over half a perfect crystal's. Glassy ones have 0.15 to 0.4 of it, and some lie between.", "The hybrid's gaps of these glasses can miss those of real films by about 2 eV either way. Silica's is 9.9 eV against a measured 8.9 (Afanas'ev and Stesmans, 2000)."], "quench_ps": 14.1, "partly_crystallised": false, "density_g_cm3": 4.331, "optical_permittivity_zz": 2.874, "gap_ev": {"r2scan": 4.278, "hse06": 5.348, "dielectric_dependent_pbe0": 7.049, "dielectric_dependent_pbe0_with_vibrations": 6.793}, "cations": {"Al": {"anions_around": 4.568, "median_bond_angstrom": 1.801}, "Er": {"anions_around": 6.444, "median_bond_angstrom": 2.263}}, "largest_force_left_ev_angstrom": 0.042, "structure_from_learned_potential": {"lattice_angstrom": [[11.222, 0.0, 0.0], [0.0, 11.222, 0.0], [0.0, 0.0, 11.222]], "sites_fractional": [["O", 0.0706, 0.8505, 0.5182], ["Al", 0.1571, 0.3244, 0.7281], ["O", 0.6985, 0.1499, 0.5672], ["O", 0.6018, 0.4791, 0.637], ["Al", 0.8988, 0.2605, 0.8178], ["O", 0.4391, 0.8565, 0.6312], ["Er", 0.8861, 0.7428, 0.5867], ["Er", 0.707, 0.7581, 0.8999], ["Al", 0.5037, 0.5329, 0.8497], ["O", 0.4368, 0.5172, 0.4886], ["O", 0.1368, 0.1814, 0.3582], ["Al", 0.7159, 0.4906, 0.745], ["O", 0.6987, 0.9005, 0.7444], ["Al", 0.9586, 0.2971, 0.0798], ["O", 0.2146, 0.0441, 0.9559], ["Er", 0.5046, 0.1646, 0.1159], ["Al", 0.1971, 0.7671, 0.4959], ["Al", 0.544, 0.9226, 0.7339], ["O", 0.8091, 0.3635, 0.2213], ["Al", 0.4374, 0.4967, 0.1287], ["O", 0.34, 0.0444, 0.4695], ["O", 0.1684, 0.2431, 0.5958], ["O", 0.301, 0.485, 0.208], ["O", 0.0605, 0.2411, 0.8357], ["O", 0.6313, 0.1999, 0.3428], ["Al", 0.6003, 0.5683, 0.4967], ["O", 0.1692, 0.996, 0.7077], ["O", 0.9841, 0.1014, 0.5472], ["Al", 0.8349, 0.9077, 0.2926], ["O", 0.3292, 0.8114, 0.4197], ["O", 0.9257, 0.3176, 0.6401], ["Al", 0.9355, 0.3864, 0.3281], ["O", 0.1064, 0.6041, 0.0648], ["O", 0.0608, 0.3951, 0.4376], ["O", 0.8366, 0.1326, 0.7423], ["O", 0.9363, 0.9103, 0.1756], ["O", 0.4656, 0.6497, 0.1649], ["Al", 0.6717, 0.7967, 0.4228], ["Al", 0.1875, 0.2047, 0.9451], ["O", 0.038, 0.4063, 0.1943], ["O", 0.9301, 0.5528, 0.341], ["Al", 0.7548, 0.1163, 0.9958], ["Al", 0.7865, 0.188, 0.2688], ["O", 0.9339, 0.8999, 0.7032], ["Al", 0.2784, 0.1107, 0.3394], ["Al", 0.0577, 0.2387, 0.4838], ["Er", 0.9055, 0.579, 0.1322], ["O", 0.2783, 0.8137, 0.8585], ["O", 0.4173, 0.9832, 0.0953], ["O", 0.0616, 0.8608, 0.9391], ["O", 0.8695, 0.2195, 0.9712], ["Al", 0.8518, 0.1896, 0.5733], ["O", 0.7123, 0.5828, 0.176], ["O", 0.6907, 0.694, 0.5455], ["Al", 0.0746, 0.503, 0.9178], ["Al", 0.9499, 0.4698, 0.6539], ["O", 0.5811, 0.9377, 0.4511], ["O", 0.1761, 0.6443, 0.3967], ["O", 0.6171, 0.7811, 0.0571], ["O", 0.4917, 0.0667, 0.7214], ["Al", 0.1733, 0.9353, 0.8501], ["Al", 0.1588, 0.734, 0.9727], ["O", 0.7617, 0.3508, 0.7928], ["Al", 0.0441, 0.9727, 0.6125], ["Al", 0.1699, 0.5822, 0.6982], ["O", 0.0374, 0.5873, 0.5826], ["O", 0.1981, 0.4132, 0.972], ["O", 0.2429, 0.7098, 0.6368], ["O", 0.4737, 0.3838, 0.803], ["Er", 0.6074, 0.2255, 0.7442], ["O", 0.9477, 0.4407, 0.9891], ["Er", 0.4931, 0.3214, 0.3994], ["O", 0.1335, 0.6348, 0.8469], ["Al", 0.9278, 0.874, 0.0262], ["Al", 0.1704, 0.4646, 0.1263], ["O", 0.5403, 0.3944, 0.1874], ["Er", 0.368, 0.6344, 0.343], ["O", 0.9337, 0.1837, 0.202], ["O", 0.0615, 0.4543, 0.7627], ["O", 0.4418, 0.2895, 0.5882], ["Al", 0.6788, 0.4479, 0.245], ["O", 0.1999, 0.0321, 0.2196], ["Al", 0.4234, 0.4474, 0.6419], ["Al", 0.6193, 0.7077, 0.2], ["O", 0.3588, 0.2509, 0.0206], ["Al", 0.664, 0.0757, 0.4345], ["O", 0.6514, 0.5741, 0.8637], ["Al", 0.3693, 0.7533, 0.7339], ["O", 0.244, 0.8129, 0.0847], ["O", 0.5613, 0.6879, 0.3674], ["O", 0.7929, 0.0466, 0.3494], ["O", 0.2611, 0.4532, 0.6786], ["Al", 0.3531, 0.3611, 0.9125], ["O", 0.4237, 0.6058, 0.7408], ["O", 0.7036, 0.8238, 0.2651], ["Al", 0.4266, 0.913, 0.4847], ["O", 0.7055, 0.1315, 0.1402], ["O", 0.885, 0.2603, 0.419], ["O", 0.3911, 0.1983, 0.2844], ["O", 0.8316, 0.8388, 0.437], ["Er", 0.3234, 0.1351, 0.6486], ["O", 0.6488, 0.4556, 0.3963], ["O", 0.5065, 0.8095, 0.8387], ["Al", 0.2611, 0.9713, 0.0923], ["O", 0.84, 0.5697, 0.6963], ["O", 0.1059, 0.2182, 0.0785], ["Al", 0.0809, 0.1396, 0.2141], ["O", 0.4163, 0.5061, 0.9762], ["O", 0.6214, 0.1462, 0.9221], ["O", 0.8711, 0.7283, 0.0062], ["Al", 0.0612, 0.549, 0.4279], ["O", 0.2761, 0.2548, 0.813], ["Er", 0.4333, 0.8053, 0.019], ["Al", 0.8263, 0.9833, 0.7783], ["O", 0.8262, 0.9707, 0.941]]}, "structure_after_r2scan": {"lattice_angstrom": [[11.222, -0.115, -0.177], [-0.115, 11.007, 0.131], [-0.177, 0.131, 11.204]], "sites_fractional": [["O", 0.0734, 0.8525, 0.5213], ["Al", 0.1537, 0.3223, 0.7265], ["O", 0.6974, 0.1667, 0.551], ["O", 0.6027, 0.4851, 0.6412], ["Al", 0.8935, 0.2595, 0.8114], ["O", 0.4558, 0.8613, 0.6416], ["Er", 0.8886, 0.7502, 0.5951], ["Er", 0.7101, 0.7643, 0.9124], ["Al", 0.5073, 0.5326, 0.8576], ["O", 0.4359, 0.5258, 0.4864], ["O", 0.1127, 0.1563, 0.3514], ["Al", 0.7174, 0.4954, 0.7544], ["O", 0.7107, 0.8815, 0.7395], ["Al", 0.9607, 0.2814, 0.065], ["O", 0.224, 0.0391, 0.9596], ["Er", 0.4846, 0.1706, 0.1482], ["Al", 0.2008, 0.771, 0.4991], ["Al", 0.5639, 0.9475, 0.7557], ["O", 0.7951, 0.3601, 0.2235], ["Al", 0.431, 0.503, 0.1316], ["O", 0.3324, 0.0473, 0.476], ["O", 0.1652, 0.2467, 0.5918], ["O", 0.2981, 0.491, 0.2121], ["O", 0.0569, 0.239, 0.8353], ["O", 0.609, 0.2004, 0.3218], ["Al", 0.6015, 0.5715, 0.4953], ["O", 0.1764, 0.9991, 0.711], ["O", 0.9835, 0.1011, 0.5492], ["Al", 0.8451, 0.9199, 0.3035], ["O", 0.3353, 0.8163, 0.4278], ["O", 0.9164, 0.3267, 0.6476], ["Al", 0.9409, 0.3761, 0.3164], ["O", 0.1017, 0.5959, 0.0653], ["O", 0.0789, 0.3926, 0.417], ["O", 0.8406, 0.1291, 0.7298], ["O", 0.9543, 0.9432, 0.1855], ["O", 0.468, 0.6561, 0.1637], ["Al", 0.678, 0.8052, 0.4253], ["Al", 0.1855, 0.1999, 0.9497], ["O", 0.0316, 0.3918, 0.1804], ["O", 0.9364, 0.5466, 0.3224], ["Al", 0.7431, 0.0995, 0.9754], ["Al", 0.7649, 0.1916, 0.2344], ["O", 0.946, 0.899, 0.7136], ["Al", 0.26, 0.1039, 0.3421], ["Al", 0.0575, 0.2356, 0.4732], ["Er", 0.8981, 0.5613, 0.1246], ["O", 0.2876, 0.8149, 0.8649], ["O", 0.4189, 0.9858, 0.1139], ["O", 0.0692, 0.857, 0.9494], ["O", 0.8595, 0.2071, 0.9604], ["Al", 0.8555, 0.1937, 0.571], ["O", 0.709, 0.5805, 0.1742], ["O", 0.7069, 0.6892, 0.5362], ["Al", 0.0754, 0.4975, 0.9183], ["Al", 0.9472, 0.4791, 0.659], ["O", 0.5808, 0.943, 0.4445], ["O", 0.1793, 0.649, 0.3988], ["O", 0.6237, 0.797, 0.067], ["O", 0.4899, 0.0756, 0.6937], ["Al", 0.1795, 0.9324, 0.8532], ["Al", 0.1656, 0.7275, 0.9805], ["O", 0.7513, 0.3464, 0.7951], ["Al", 0.0485, 0.974, 0.616], ["Al", 0.1774, 0.5841, 0.7042], ["O", 0.0293, 0.5885, 0.5732], ["O", 0.1935, 0.4008, 0.9799], ["O", 0.247, 0.7162, 0.6435], ["O", 0.4774, 0.3813, 0.8087], ["Er", 0.6044, 0.2331, 0.7144], ["O", 0.9426, 0.4309, 0.9749], ["Er", 0.4802, 0.3287, 0.4012], ["O", 0.1428, 0.6327, 0.8526], ["Al", 0.9396, 0.8769, 0.0365], ["Al", 0.1674, 0.4578, 0.1309], ["O", 0.5287, 0.3955, 0.1937], ["Er", 0.3671, 0.6477, 0.3402], ["O", 0.9171, 0.1845, 0.1928], ["O", 0.0682, 0.4578, 0.7599], ["O", 0.4427, 0.2977, 0.5887], ["Al", 0.6709, 0.4473, 0.2506], ["O", 0.1951, 0.0151, 0.223], ["Al", 0.4249, 0.4576, 0.6439], ["Al", 0.6267, 0.7108, 0.204], ["O", 0.357, 0.2452, 0.0256], ["Al", 0.6597, 0.0846, 0.4231], ["O", 0.656, 0.5766, 0.8736], ["Al", 0.381, 0.7619, 0.7413], ["O", 0.2551, 0.8015, 0.0932], ["O", 0.5635, 0.6963, 0.3649], ["O", 0.7781, 0.0582, 0.3287], ["O", 0.2651, 0.4551, 0.6801], ["Al", 0.3552, 0.3562, 0.9134], ["O", 0.431, 0.6099, 0.7451], ["O", 0.7299, 0.8149, 0.2719], ["Al", 0.4315, 0.922, 0.4979], ["O", 0.6771, 0.141, 0.1066], ["O", 0.8959, 0.2667, 0.4264], ["O", 0.3667, 0.2084, 0.2948], ["O", 0.8325, 0.8701, 0.4561], ["Er", 0.3186, 0.1397, 0.6486], ["O", 0.6419, 0.4534, 0.4008], ["O", 0.516, 0.8224, 0.8522], ["Al", 0.2632, 0.9639, 0.1003], ["O", 0.845, 0.578, 0.7129], ["O", 0.0924, 0.1867, 0.0743], ["Al", 0.0512, 0.0978, 0.2078], ["O", 0.4131, 0.5037, 0.9775], ["O", 0.6399, 0.0755, 0.8579], ["O", 0.8735, 0.7319, 0.03], ["Al", 0.0626, 0.5482, 0.4217], ["O", 0.273, 0.2523, 0.815], ["Er", 0.4412, 0.8159, 0.0259], ["Al", 0.8306, 0.979, 0.7772], ["O", 0.8339, 0.9607, 0.9429]]}, "run_times": ["r²SCAN and HSE06 on the channel's crystal in our DFT code (8 atoms): 26 s on 16 vCPUs (Intel Xeon).", "melt and quench of the insulator on the channel with PET-MAD, 10 runs (229 atoms): 986 to 1,434 s each on 16 vCPUs (AMD EPYC).", "r²SCAN relaxation of the stack in our DFT code, 10 runs (229 atoms): 98 to 187 s each on 16 vCPUs (AMD EPYC, Intel Xeon).", "melt, quench and vibrations of the glass with PET-MAD, on its energy's gradient, 6 runs (115 atoms): 2,101 to 4,535 s each on 4 vCPUs (AMD EPYC, Intel Xeon).", "r²SCAN relaxation of the glass in our DFT code, 6 runs (115 atoms): 203 to 601 s each on 16 vCPUs (AMD EPYC, Intel Xeon).", "levels of the glass in our DFT code, once with HSE06 and twice with dielectric-dependent PBE0, 6 runs (115 atoms): 159 to 315 s each on 16 vCPUs (AMD EPYC, Intel Xeon)."]}